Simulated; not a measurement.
{"formula": "RbZn2(HPO4)(PO4)", "space_group": "P-1", "property": "relaxed structure and formation energy", "method": {"name": "r²SCAN", "program": "dft", "known_error": "On oxides and halides in our tests, it missed measured formation enthalpies by 0.07 eV per atom and volumes by 1% on average. Its competing phases and elements may have used any of our builds. Put on one zero, their energies agreed within 0.13 meV per atom in nine of ten, but about one magnetic run in fifty ended in another state."}, "notes": ["A learned potential took the relaxation's first steps, and DFT finished it. No distortion of lower symmetry was looked for, except any that an order of spins or orbitals brings, so the crystal may be unstable against one.", "The hull is built from a list of measured and predicted phases of these elements, in the same method. Most of those were relaxed by a learned potential and then loosely by DFT, which in a few left the potential's cell as it was.", "A label such as Zn1 counts that element's sites, in the structure's order.", "The formation energy is relative to bcc Rb, hcp Zn, H₂ molecules, black P (measured enthalpies usually start from red P or else from white P, which lies higher) and O₂ molecules.", "Our list of phases has no other structure of this formula, so none was compared.", "The gap in r²SCAN is typically 20 to 30% too narrow, by our tests."], "structure": {"cell": {"a": 5.237, "b": 8.87, "c": 9.76, "alpha": 75.36, "beta": 77.3, "gamma": 73.74}, "sites": [["Rb", "2i", 0.2079, 0.2064, 0.3213], ["Zn", "2i", 0.1144, 0.1166, 0.7734], ["Zn", "2i", 0.3094, 0.3887, 0.8883], ["H", "2i", 0.44, 0.5797, 0.5963], ["P", "2i", 0.17, 0.7443, 0.9506], ["P", "2i", 0.3876, 0.7471, 0.3862], ["O", "2i", 0.0282, 0.2686, 0.9021], ["O", "2i", 0.0706, 0.9046, 0.8528], ["O", "2i", 0.0849, 0.7971, 0.3863], ["O", "2i", 0.1475, 0.6116, 0.8823], ["O", "2i", 0.4285, 0.6951, 0.5493], ["O", "2i", 0.4557, 0.7265, 0.9757], ["O", "2i", 0.4732, 0.3983, 0.6844], ["O", "2i", 0.4834, 0.1119, 0.6801]], "relaxed_in": "r²SCAN", "before_relaxation": {"source": "a measured one from the Crystallography Open Database", "space_group": "P-1", "cell": {"a": 5.261, "b": 8.905, "c": 9.724, "alpha": 75.68, "beta": 77.49, "gamma": 73.49}, "sites": [["Rb", "2i", 0.211, 0.2037, 0.3234], ["Zn", "2i", 0.1109, 0.1151, 0.7716], ["Zn", "2i", 0.3035, 0.3881, 0.8899], ["H", "2i", 0.4362, 0.5836, 0.5847], ["P", "2i", 0.1707, 0.7439, 0.9501], ["P", "2i", 0.3943, 0.7474, 0.3882], ["O", "2i", 0.0303, 0.2632, 0.904], ["O", "2i", 0.0779, 0.9029, 0.8492], ["O", "2i", 0.0941, 0.801, 0.3851], ["O", "2i", 0.1442, 0.6105, 0.8844], ["O", "2i", 0.4306, 0.6922, 0.552], ["O", "2i", 0.4522, 0.7227, 0.9772], ["O", "2i", 0.4676, 0.3961, 0.6846], ["O", "2i", 0.476, 0.1125, 0.6734]]}}, "values": {"formation_energy_eV_per_atom": -2.142, "energy_above_hull_meV_per_atom": 0, "cohesive_energy_eV_per_atom": 4.68, "band_gap_eV": 4.66, "gap_is_direct": false, "least_direct_gap_eV": 4.7, "density_g_per_cm3": 3.25, "volume_Å3_per_atom": 14.84, "magnetic_order": "none", "dimensions_of_bonding": 3, "is_polar": false, "nearest_neighbours_Å": {"H–O": 1.0, "P–O": 1.52, "Zn–O": 1.9, "Rb–O": 2.84}, "neighbours": {"Rb": "7 O at 2.84 to 3.25 Å [2 more O at 3.74 to 3.75 Å]", "Zn1 and Zn2": "4 O at 1.90 to 2.01 Å [ZnO₄ tetrahedron, angles 100 to 120°]", "H": "1 O at 1.00 Å, facing 1 O at 1.60 Å (O–H···O 174°)", "P1 and P2": "4 O at 1.52 to 1.59 Å", "O1": "1 P at 1.58 Å and 2 Zn at 1.97 and 2.01 Å", "O2, O3, O4, O6 and O8": "1 P at 1.52 to 1.53 Å, 1 Zn at 1.90 to 1.94 Å (P–O–Zn 128 to 147°) and 1 Rb at 2.84 to 3.05 Å", "O5": "1 H at 1.00 Å, 1 P at 1.59 Å and 2 Rb at 2.92 and 3.25 Å", "O7": "1 P at 1.54 Å and 1 Zn at 1.98 Å (P–O–Zn 126°)"}, "shortest_distances_of_other_pairs_Å": {"Zn–Zn": 3.37, "Rb–P": 3.52, "Rb–Zn": 3.98}, "lowest_mixture_of_other_formulas": [{"formula": "Rb2Zn2(HPO4)3", "space_group": "P2_1/c", "share_of_atoms": 0.524, "formation_energy_eV_per_atom": -2.076}, {"formula": "RbZn4(PO4)3", "space_group": "Pccn", "share_of_atoms": 0.476, "formation_energy_eV_per_atom": -2.206, "structure_is_by_analogy": true}], "energy_above_that_mixture_meV_per_atom": -3}, "measured": ["Measured at 298 K: a = 5.261 Å, b = 8.905 Å, c = 9.724 Å, α = 75.68°, β = 77.49° and γ = 73.49° (Yule and Harrison, Acta Crystallographica E, 2001; COD 2200087). The relaxed volume is 0.5% smaller. In the measured cell, the relaxed fractional coordinates put every atom within 0.12 Å of its measured place.", "Measured: density 3.253 g/cm³ (single crystal, 293 K, X-ray density, single-crystal X-ray diffraction).", "Measured: volume 14.92 Å³/atom (298 K, diffraction)."], "notes_on_the_results": {"notes": ["Through its 4 O, each Zn shares corners with 1 Zn (Zn–O–Zn 116°) and 4 P. Through its 4 O, P1 shares corners with 5 Zn. Through its 4 O, P2 shares corners with 3 Zn. That count leaves out Rb.", "The relaxed crystal is itself among the listed phases, one from the Materials Project, and the Materials Project or the COD lists a sample in its space group.", "No moments survive from a start with parallel spins.", "The band gap is indirect, from a point near k = (0.33, 0, −0.33) to Γ. The least direct gap lies at Γ. Here k is in the reciprocal axes of the conventional cell."]}, "run_times": {"relaxation_and_ground_state": ["The learned potential PET-MAD, first guess at the structure, which DFT may not use (28 atoms): 16 s on 4 vCPUs (Intel Xeon).", "r²SCAN single point, 2 runs (28 atoms): 10 s (24 k-points, spin-polarised) and 21 s (112 k-points) on 16 vCPUs (AMD EPYC).", "r²SCAN relaxation (28 atoms, 24 k-points, 6 steps): 14 s on 16 vCPUs (AMD EPYC).", "r²SCAN single point with band energies, 2 runs (28 atoms, 24 k-points): 14 s (bands at 22 k-points) and 18 s (bands at 114 k-points) on 16 vCPUs (AMD EPYC).", "Together these used 22 vCPU-minutes."]}}